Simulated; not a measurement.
{"material": "GaN with Dy on 33.3% of the cation sites, stress-free", "wanted": "its permittivity, stiffness and piezoelectric constants", "series": ["GaN with 16 X on cation sites, in a cell of 48 formula units, stress-free: the element X changes", "GaN with n Dy on cation sites, in a cell of 48 formula units, stress-free: the number n changes"], "method": "Plane-wave PAW DFT in our DFT code, at 0 K, in a neutral periodic cell of 48 formula units, Ga32Dy16N48, with a smooth cutoff centred at 570 eV (510 in HSE06). Structures were searched with the learned potential PET-MAD, and relaxed on the forces of r²SCAN+rVV10. The cations are in one fixed quasi-random arrangement. The cell's a and c are relaxed, and it keeps its hexagonal shape. The 4f shell of Dy is held in the core. Values in r²SCAN, PBEsol, LDA and HSE06 are each relaxed again in that functional, on its own lattice. Gaps are between the last filled and the first empty level on four k-points that include Γ, after a search for lower electronic states. Optical permittivities and Born charges are by perturbation theory, on k-points that our DFT code refines. The ions' harmonic response, the stiffness and the Berry phases are by finite differences on a shifted 2×2×2 k-mesh, and in HSE06 on those four points.", "definitions": "Permittivities are relative and at fixed strain, stiffnesses are at fixed field, and piezoelectric constants are the proper ones. All are those of one domain, with no part from moving walls, hopping defects or a change of phase. Axis 3 is c, from a cation to the anion that it bonds along c, and the tensors are averaged about it. d33f = e33/C33 and e31f = e31 − e33·C13/C33 are a clamped film's, kt² = e33²/(e33² + ε₀·ε33·C33), and the sound speed is the longitudinal one at open circuit. The effective polar frequency is that at which one vibration with all the Born charges' strength would give the ions' part of the permittivity. The shifts are means along axis 3, for a field or a strain along it, and linearity is tested only there. Coordinations are Hoppe's effective ones.", "known_errors": ["Mean errors of r²SCAN+rVV10 against measurements at room temperature, with marks that were set beforehand: undoped wurtzites' stiffness, 5% on 15 values (mark 10%); undoped wurtzites' piezoelectric constants, 17% on 6 values (mark 20%); undoped wurtzites' static permittivity, 8% on 5 values (mark 15%); d33 in wurtzite alloys other than AlScN, 57% on 4 values (mark 30%), which misses; their gain in d33, 37% on 6 changes with doping (mark 50%); wurtzites' optical permittivity, 12% on 11 values (mark 10%) and 37% on 5 changes with doping (mark 50%), which misses.", "For GaN alone, the sizes were off by these amounts: static permittivity +0 to +1% (2 values); stiffness −2 to +5% (5 values); optical permittivity +1% (1 value).", "Most alloys' measured values are films' or resonators', and laboratories differ by up to about half, so that error may not all be the method's. Strained films, GaN's piezoelectric constants and hosts other than AlN, GaN and ZnO weren't checked against measurements.", "Against denser k-meshes, in three alloys, the semilocal permittivities, stiffnesses and e33 moved by 0.2% at most, and the shears' e by under 2%.", "In 8 polar cells VASP, along our DFT code's patterns of shifts, differed on average by 12.6% in the ions' part of ε33, 1.2% in e33 and 0.3% in C33.", "In 12 nitride alloys, the standard deviation between two or three quasi-random arrangements was 0 to 8% in e33, 1 to 12% in d33f and 0 to 5% in ε33."], "phases": {"wurtzite": {"static_permittivity_33": {"r²SCAN+rVV10": 14.43, "r²SCAN": 14.53, "PBEsol": 15.21, "LDA": 14.72, "HSE06": 14.13}, "static_permittivity_11": {"r²SCAN+rVV10": 11.43, "r²SCAN": 11.5, "PBEsol": 12.0, "LDA": 11.68, "HSE06": 11.02}, "optical_permittivity_33": {"r²SCAN+rVV10": 6.15, "r²SCAN": 6.13, "PBEsol": 6.74, "LDA": 6.62, "HSE06": 5.72}, "optical_permittivity_11": {"r²SCAN+rVV10": 6.1, "r²SCAN": 6.07, "PBEsol": 6.65, "LDA": 6.56, "HSE06": 5.65}, "e33_C_per_m2": {"r²SCAN+rVV10": 1.71, "r²SCAN": 1.63, "PBEsol": 1.73, "LDA": 1.8, "HSE06": 1.67}, "e31_C_per_m2": {"r²SCAN+rVV10": -0.65, "r²SCAN": -0.61, "PBEsol": -0.62, "LDA": -0.66, "HSE06": -0.61}, "e15_C_per_m2": {"r²SCAN+rVV10": -0.35, "r²SCAN": -0.32, "PBEsol": -0.33, "LDA": -0.35, "HSE06": -0.32}, "d33_pm_per_V": {"r²SCAN+rVV10": 14.8, "r²SCAN": 13.8, "PBEsol": 16.0, "LDA": 16.0, "HSE06": 13.9}, "d31_pm_per_V": {"r²SCAN+rVV10": -6.6, "r²SCAN": -6.1, "PBEsol": -7.0, "LDA": -7.1, "HSE06": -6.1}, "d15_pm_per_V": {"r²SCAN+rVV10": -5.8, "r²SCAN": -5.2, "PBEsol": -5.6, "LDA": -5.8, "HSE06": -5.0}, "d33f_pm_per_V": {"r²SCAN+rVV10": 7.7, "r²SCAN": 7.39, "PBEsol": 8.32, "LDA": 8.13, "HSE06": 7.55}, "e31f_C_per_m2": {"r²SCAN+rVV10": -1.57, "r²SCAN": -1.46, "PBEsol": -1.57, "LDA": -1.66, "HSE06": -1.48}, "thickness_coupling_kt2_percent": {"r²SCAN+rVV10": 9.4, "r²SCAN": 8.6, "PBEsol": 9.7, "LDA": 10.1, "HSE06": 9.2}, "C33_GPa": {"r²SCAN+rVV10": 222, "r²SCAN": 220, "PBEsol": 208, "LDA": 222, "HSE06": 221}, "C11_GPa": {"r²SCAN+rVV10": 235, "r²SCAN": 234, "PBEsol": 226, "LDA": 239, "HSE06": 239}, "C12_GPa": {"r²SCAN+rVV10": 128, "r²SCAN": 123, "PBEsol": 122, "LDA": 131, "HSE06": 123}, "C13_GPa": {"r²SCAN+rVV10": 119, "r²SCAN": 115, "PBEsol": 114, "LDA": 123, "HSE06": 115}, "C44_GPa": {"r²SCAN+rVV10": 61, "r²SCAN": 62, "PBEsol": 59, "LDA": 61, "HSE06": 65}, "sound_speed_along_c_km_per_s": {"r²SCAN+rVV10": 5.84, "r²SCAN": 5.82, "PBEsol": 5.66, "LDA": 5.78, "HSE06": 5.85}, "gap_eV": {"r²SCAN+rVV10": 2.22, "r²SCAN": 2.22, "PBEsol": 1.79, "LDA": 1.96, "HSE06": 2.98}, "lattice_constants_A": {"r²SCAN+rVV10": [3.394, 5.316], "r²SCAN": [3.402, 5.335], "PBEsol": [3.395, 5.313], "LDA": [3.363, 5.264], "HSE06": [3.405, 5.329]}, "what_explains_them_in_r²SCAN+rVV10": {"c_over_a": 1.566, "mean_u": 0.3882, "least_and_most_buckling_of_a_column_A": [0.33, 0.74], "volume_per_cation_site_A3": 26.51, "density_g_per_cm3": 7.181, "by_element": {"Ga": {"coordination": 3.9, "bond_A": 1.973, "bader_charge_e": 1.62, "born_charge_11_33_e": [2.73, 2.8], "shift_against_N_pm_per_MV_per_cm": 0.31, "shift_against_N_pm_per_percent_of_strain": 0.78}, "Dy": {"coordination": 4.0, "bond_A": 2.235, "bader_charge_e": 1.89, "born_charge_11_33_e": [3.1, 3.39], "shift_against_N_pm_per_MV_per_cm": 0.55, "shift_against_N_pm_per_percent_of_strain": 2.48}, "N": {"coordination": 3.6, "bond_A": 2.02, "bader_charge_e": -1.71, "born_charge_11_33_e": [-2.85, -2.99]}}, "largest_shear_stress_that_the_held_shape_leaves_GPa": 0.8, "effective_polar_frequency_11_33_per_cm": [484, 408], "ions'_part_of_the_permittivity_33": {"linear": 8.28, "between fields of ±1 MV/cm": 8.28}, "with_the_ions_clamped": {"e33_C_per_m2": -0.84, "C33_GPa": 340}, "ions'_part_of_e33_C_per_m2": {"linear": 2.55, "between strains of ±0.5%": 2.55}}}}, "changes": {"from": "GaN, stress-free", "the wurtzite phase's static permittivity along c": {"r²SCAN+rVV10": 3.89, "r²SCAN": 3.9, "PBEsol": 4.02, "LDA": 4.02, "HSE06": 3.85, "methods_agree_on_the_sign": "yes"}, "the wurtzite phase's e33, in C/m²": {"r²SCAN+rVV10": 0.92, "r²SCAN": 0.9, "PBEsol": 0.98, "LDA": 0.99, "HSE06": 0.9, "methods_agree_on_the_sign": "yes"}, "the wurtzite phase's d33 with its plane clamped, in pm/V": {"r²SCAN+rVV10": 5.74, "r²SCAN": 5.57, "PBEsol": 6.36, "LDA": 6.15, "HSE06": 5.63, "methods_agree_on_the_sign": "yes"}, "the wurtzite phase's thickness coupling kt², in %": {"r²SCAN+rVV10": 7.8, "r²SCAN": 7.2, "PBEsol": 8.2, "LDA": 8.4, "HSE06": 7.6, "methods_agree_on_the_sign": "yes"}, "the wurtzite phase's C33, in GPa": {"r²SCAN+rVV10": -182, "r²SCAN": -179, "PBEsol": -174, "LDA": -187, "HSE06": -180, "methods_agree_on_the_sign": "yes"}}, "r²SCAN+rVV10_structure_of_the_wurtzite_phase": {"cell_A": [[10.182, 0.0, 0.0], [0.0, 11.757, 0.0], [0.0, 0.0, 10.632]], "fractional_positions": {"Ga": "0.9989 0.0155 0.9966; 0.1682 0.2410 0.9992; 0.9975 0.1571 0.2489; 0.9920 0.0112 0.5037; 0.1462 0.2569 0.5019; 0.9922 0.1718 0.7508; 0.1622 0.4126 0.7524; 0.9903 0.6720 0.2629; 0.1536 0.9279 0.2613; 0.9872 0.4943 0.5142; 0.9923 0.6710 0.7434; 0.1571 0.9213 0.7504; 0.3331 0.1692 0.2656; 0.5100 0.4046 0.2621; 0.5163 0.2479 0.4977; 0.3378 0.4946 0.0115; 0.5017 0.7453 0.9957; 0.5189 0.9207 0.2607; 0.5174 0.7495 0.5068; 0.5079 0.9092 0.7431; 0.8312 0.2452 0.9943; 0.6744 0.1581 0.2625; 0.6795 0.9955 0.5039; 0.8325 0.2481 0.5063; 0.6765 0.1620 0.7429; 0.8297 0.4120 0.7482; 0.6539 0.4980 0.9965; 0.8419 0.9214 0.2606; 0.6817 0.5019 0.5080; 0.8291 0.7509 0.5096; 0.6745 0.6689 0.7467; 0.8421 0.9248 0.7437", "Dy": "0.1558 0.4062 0.2346; 0.9916 0.4931 0.9735; 0.1455 0.7601 0.0118; 0.1542 0.7558 0.4895; 0.3343 0.9954 0.0130; 0.5048 0.2571 0.0108; 0.3432 0.0011 0.4785; 0.3257 0.1619 0.7337; 0.5100 0.4162 0.7386; 0.3441 0.6737 0.2361; 0.3319 0.4909 0.4841; 0.3337 0.6712 0.7576; 0.6708 0.0006 0.9963; 0.8295 0.4091 0.2509; 0.8224 0.7582 0.9876; 0.6746 0.6689 0.2518", "N": "0.9980 0.0016 0.1866; 0.1664 0.2201 0.1849; 0.9909 0.1694 0.4370; 0.1340 0.4126 0.4422; 0.0000 0.0110 0.6878; 0.1392 0.2593 0.6857; 0.9995 0.1765 0.9375; 0.1856 0.4034 0.9496; 0.9899 0.5241 0.1811; 0.1511 0.7628 0.2296; 0.9724 0.6520 0.4480; 0.1435 0.9383 0.4396; 0.9966 0.4993 0.7069; 0.1480 0.7599 0.7042; 0.9901 0.6687 0.9219; 0.1499 0.9352 0.9338; 0.3406 0.0005 0.2341; 0.5058 0.2395 0.2223; 0.3286 0.1958 0.4529; 0.5308 0.4092 0.4491; 0.3337 0.9746 0.6927; 0.5200 0.2344 0.6804; 0.3279 0.1693 0.9422; 0.4922 0.4315 0.9433; 0.3503 0.4814 0.2071; 0.5155 0.7765 0.1753; 0.3536 0.6787 0.4507; 0.5339 0.9045 0.4414; 0.3145 0.4919 0.6917; 0.5225 0.7518 0.6876; 0.3323 0.6605 0.9803; 0.5014 0.8960 0.9242; 0.6770 0.0013 0.2090; 0.8345 0.2280 0.1811; 0.6756 0.1599 0.4467; 0.8323 0.4104 0.4615; 0.6733 0.9981 0.6912; 0.8330 0.2493 0.6903; 0.6776 0.1731 0.9245; 0.8024 0.4033 0.9351; 0.6494 0.4895 0.1806; 0.8513 0.7671 0.1967; 0.6739 0.6636 0.4588; 0.8405 0.9161 0.4482; 0.6916 0.5127 0.6887; 0.8339 0.7582 0.6964; 0.6475 0.6537 0.9327; 0.8539 0.9347 0.9244"}}, "run_times": ["one phase's search with PET-MAD, and its r²SCAN+rVV10 relaxations in our DFT code, 2 runs (96 atoms): 381 to 458 s each on 8 vCPUs (Intel Xeon).", "r²SCAN+rVV10 relaxations and responses to fields and strains, for 1 phase, in our DFT code (96 atoms): 8,724 s on 16 vCPUs (AMD EPYC 9755).", "the phases relaxed again in r²SCAN, in our DFT code, with steps from PET-MAD (96 atoms): 198 s on 8 vCPUs (Intel Xeon).", "r²SCAN relaxations and responses to fields and strains, for 1 phase, in our DFT code (96 atoms): 7,093 s on 16 vCPUs (Intel Xeon).", "the phases relaxed again in PBEsol, in our DFT code, with steps from PET-MAD (96 atoms): 79 s on 8 vCPUs (AMD EPYC).", "PBEsol relaxations and responses to fields and strains, for 1 phase, in our DFT code (96 atoms): 2,704 s on 16 vCPUs (AMD EPYC).", "the phases relaxed again in LDA, in our DFT code, with steps from PET-MAD (96 atoms): 64 s on 8 vCPUs (AMD EPYC 9755).", "LDA relaxations and responses to fields and strains, for 1 phase, in our DFT code (96 atoms): 4,434 s on 16 vCPUs (Intel Xeon 6975P-C).", "HSE06 relaxations and responses to fields and strains, for 1 phase, in our DFT code (96 atoms): 12,675 s on 16 vCPUs (AMD EPYC)."]}